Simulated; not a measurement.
{"series": "Ions by the loss of X from Al(OEt)X, in the gas", "what_changes": "the ligand X", "about": "These values are gathered from the members' own records, and the series may have further members that aren't given here. A pair of members is compared in the methods that have both. The methods disagree on it if two put it in opposite orders, each by more than any stated margin, and it's otherwise too close to tell if one is within that margin. Signs are counted likewise. A percentage is null where the mean size is within the margin. Agreement between methods doesn't show that they're right.", "quantities": [{"quantity": "the threshold at 0 K of dissociative attachment, with the electron on what is lost, in eV", "methods_and_checks": ["A threshold is the least energy that an electron has to bring for the parts at rest, with no barrier or resonance calculated, and a negative one means that the step gives out energy. Single points in PySCF, in a triple-zeta basis with diffuse functions (quadruple zeta for CCSD(T)), on ωB97X-D3(BJ) structures, with a shared spin–orbit shift and, unless the value is vertical, zero-point energy. A member may never have been made. Each ion has the lowest form that any start reached. Other isomers weren't searched for, and may lie lower. Thresholds of attachment aren't checked against measurements."], "members": [{"member": "e⁻ + AlH(OEt) → Al(OEt) + H⁻ (X = H)", "ωB97M-V": 0.53, "PBE0-D3(BJ)": 0.89, "r²SCAN-D4": 0.99, "B2GP-PLYP-D3(BJ)": 0.91, "CCSD(T)": 0.7}, {"member": "e⁻ + AlMe(OEt) → Al(OEt) + CH3⁻ (X = Me)", "ωB97M-V": 1.19, "PBE0-D3(BJ)": 1.54, "r²SCAN-D4": 1.61, "B2GP-PLYP-D3(BJ)": 1.39, "CCSD(T)": 1.28}, {"member": "e⁻ + AlCl(OEt) → Al(OEt) + Cl⁻ (X = Cl)", "ωB97M-V": -0.77, "PBE0-D3(BJ)": -0.44, "r²SCAN-D4": -0.29, "B2GP-PLYP-D3(BJ)": -0.52, "CCSD(T)": -0.58}, {"member": "e⁻ + Al(OEt)2 → Al(OEt) + OEt⁻ (X = OEt, ethoxo)", "ωB97M-V": 0.9, "PBE0-D3(BJ)": 1.15, "r²SCAN-D4": 1.27, "B2GP-PLYP-D3(BJ)": 1.14, "CCSD(T)": 1.08}], "agreement": {"margin": 0.05, "all methods": {"on_each_member's_sign": {"agree": 4, "disagree": 0}, "on_each_pair's_order": {"agree": 6, "disagree": 0}}, "PBE0-D3(BJ) against ωB97M-V": {"on_each_member's_sign": {"agree": 4, "disagree": 0}, "on_each_pair's_order": {"agree": 6, "disagree": 0}, "mean_difference": 0.323, "mean_absolute_difference_as_percent_of_the_mean_size": 38.1, "mean_absolute_difference_in_changes_between_members_as_percent_of_their_mean_size": 5.6}, "r²SCAN-D4 against ωB97M-V": {"on_each_member's_sign": {"agree": 4, "disagree": 0}, "on_each_pair's_order": {"agree": 6, "disagree": 0}, "mean_difference": 0.433, "mean_absolute_difference_as_percent_of_the_mean_size": 51.0, "mean_absolute_difference_in_changes_between_members_as_percent_of_their_mean_size": 5.9}, "B2GP-PLYP-D3(BJ) against ωB97M-V": {"on_each_member's_sign": {"agree": 4, "disagree": 0}, "on_each_pair's_order": {"agree": 6, "disagree": 0}, "mean_difference": 0.267, "mean_absolute_difference_as_percent_of_the_mean_size": 31.6, "mean_absolute_difference_in_changes_between_members_as_percent_of_their_mean_size": 8.8}, "CCSD(T) against ωB97M-V": {"on_each_member's_sign": {"agree": 4, "disagree": 0}, "on_each_pair's_order": {"agree": 6, "disagree": 0}, "mean_difference": 0.158, "mean_absolute_difference_as_percent_of_the_mean_size": 18.6, "mean_absolute_difference_in_changes_between_members_as_percent_of_their_mean_size": 5.0}}}, {"quantity": "the threshold at 0 K of dissociative ionisation, in eV", "methods_and_checks": ["A threshold is the least energy that an electron has to bring for the parts at rest, with no barrier or resonance calculated, and a negative one means that the step gives out energy. Single points in PySCF, in a triple-zeta basis with diffuse functions (quadruple zeta for CCSD(T)), on ωB97X-D3(BJ) structures, with a shared spin–orbit shift and, unless the value is vertical, zero-point energy. A member may never have been made. Each ion has the lowest form that any start reached. Other isomers weren't searched for, and may lie lower. The check that follows covers only the members that are marked as within it. On 16 measured thresholds of dissociative ionisation (of halomethanes, three hydrides and three carbonyls), ωB97M-V is off by a mean of 0.25 eV (2.1%), which passes the limit of 3% that was set beforehand, as do its trends."], "members": [{"member": "e⁻ + AlH(OEt) → Al(OEt)⁺ + H + 2 e⁻ (X = H)", "ωB97M-V": 10.03, "PBE0-D3(BJ)": 10.04, "r²SCAN-D4": 10.06, "B2GP-PLYP-D3(BJ)": 9.94, "CCSD(T)": 10.08}, {"member": "e⁻ + AlMe(OEt) → Al(OEt)⁺ + CH3 + 2 e⁻ (X = Me)", "ωB97M-V": 9.98, "PBE0-D3(BJ)": 10.03, "r²SCAN-D4": 9.88, "B2GP-PLYP-D3(BJ)": 9.87, "CCSD(T)": 9.99}, {"member": "e⁻ + AlCl(OEt) → Al(OEt)⁺ + Cl + 2 e⁻ (X = Cl)", "ωB97M-V": 11.56, "PBE0-D3(BJ)": 11.64, "r²SCAN-D4": 11.67, "B2GP-PLYP-D3(BJ)": 11.51, "CCSD(T)": 11.59}, {"member": "e⁻ + Al(OEt)2 → Al(OEt)⁺ + OEt + 2 e⁻ (X = OEt, ethoxo)", "note": "OEt keeps 1 imaginary mode, of up to 64i cm⁻¹, which pushing the atoms that way didn't remove.", "ωB97M-V": 11.19, "PBE0-D3(BJ)": 11.18, "r²SCAN-D4": 11.16, "B2GP-PLYP-D3(BJ)": 11.27, "CCSD(T)": 11.38}], "agreement": {"margin": 0.05, "all methods": {"on_each_member's_sign": {"agree": 4, "disagree": 0}, "on_each_pair's_order": {"agree": 5, "disagree": 0, "too_close_to_tell": 1}}, "PBE0-D3(BJ) against ωB97M-V": {"on_each_member's_sign": {"agree": 4, "disagree": 0}, "on_each_pair's_order": {"agree": 5, "disagree": 0, "too_close_to_tell": 1}, "mean_difference": 0.0325, "mean_absolute_difference_as_percent_of_the_mean_size": 0.4, "mean_absolute_difference_in_changes_between_members_as_percent_of_their_mean_size": 5.3}, "r²SCAN-D4 against ωB97M-V": {"on_each_member's_sign": {"agree": 4, "disagree": 0}, "on_each_pair's_order": {"agree": 5, "disagree": 0, "too_close_to_tell": 1}, "mean_difference": 0.0025, "mean_absolute_difference_as_percent_of_the_mean_size": 0.6, "mean_absolute_difference_in_changes_between_members_as_percent_of_their_mean_size": 11.7}, "B2GP-PLYP-D3(BJ) against ωB97M-V": {"on_each_member's_sign": {"agree": 4, "disagree": 0}, "on_each_pair's_order": {"agree": 5, "disagree": 0, "too_close_to_tell": 1}, "mean_difference": -0.0425, "mean_absolute_difference_as_percent_of_the_mean_size": 0.8, "mean_absolute_difference_in_changes_between_members_as_percent_of_their_mean_size": 10.3}, "CCSD(T) against ωB97M-V": {"on_each_member's_sign": {"agree": 4, "disagree": 0}, "on_each_pair's_order": {"agree": 5, "disagree": 0, "too_close_to_tell": 1}, "mean_difference": 0.07, "mean_absolute_difference_as_percent_of_the_mean_size": 0.7, "mean_absolute_difference_in_changes_between_members_as_percent_of_their_mean_size": 9.5}}}]}